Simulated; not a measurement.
{"formula": "Rb2Hg2TeO6", "space_group": "C2/m", "property": "spin–orbit splittings at the band edges", "method": {"name": "r²SCAN with spin–orbit coupling", "program": "dft", "known_error": "In our tests on 11 semiconductors with no atom heavier than tellurium, r²SCAN's split-off energies were typically 5% under the measured ones (in Carrier and Wei, arXiv:cond-mat/0403409), while its gaps are usually too narrow, and its spin splittings have had only one test against measurement (Sakano et al., arXiv:1205.3005)."}, "notes": ["The bands, and so the gap, were made self-consistent with spin–orbit coupling, with no atom moved.", "The crystal has an inversion, which with time reversal keeps every level twofold, so no band's spins are split."], "structure": {"cell": {"a": 6.096, "b": 9.862, "c": 6.935, "beta": 112.34}, "sites": [["Rb", "4g", 0, 0.1803, 0], ["Hg", "4h", 0, 0.3322, 0.5], ["Te", "2c", 0, 0, 0.5], ["O", "4i", 0.2191, 0, 0.3492], ["O", "8j", 0.1906, 0.1406, 0.685]], "relaxed_in": "r²SCAN", "starting_structure": "a guess, made by putting other elements into a known structure and scaling its cell"}, "values": {"r²SCAN_gap_without_the_coupling_eV": 1.0, "r²SCAN_gap_with_the_coupling_eV": 0.98, "valence_top_at": "Γ", "conduction_bottom_at": "Γ", "valence_spin_splitting_meV": 0, "valence_spin_splitting_coefficient_α_eV_Å": 0, "conduction_spin_splitting_meV": 0, "conduction_spin_splitting_coefficient_α_eV_Å": 0}, "ground_state": {"method": "r²SCAN", "program": "dft", "energy_above_hull_meV_per_atom": 34, "magnetic_order": "none"}, "notes_on_the_results": {"notes": ["Without the coupling, neither edge is a threefold level that lies clear of the other bands, so no split-off energy is given.", "The remaining notes are on the crystal's structure and ground state.", "At its size, the gap in r²SCAN is typically 20 to 40% too narrow, by our tests, and can be under half the real one."]}, "run_times": {"this_property": ["r²SCAN+SOC single point with band energies (11 atoms, 63 k-points, with a search for the band edges over many further k-points): 23 s on 16 vCPUs (Intel Xeon)."]}}